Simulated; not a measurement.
{"formula": "MgSn2Sb2", "space_group": "Cmc2_1", "property": "band gap", "method": {"name": "HSE06, without phonons or spin–orbit coupling, but for the values that name the coupling", "program": "dft", "known_error": "In our tests HSE06 closed several narrow gaps, of up to 0.3 eV, and an optical one of 0.75 eV. A zero can also be false where the real crystal has a lower symmetry."}, "values": {"band_gap_eV": 0.0, "band_gap_with_spin_orbit_eV": 0.0}, "structure": {"cell": {"a": 4.639, "b": 17.506, "c": 7.01}, "sites": [["Mg", "4a", 0, 0.0947, 0], ["Sn", "4a", 0, 0.3078, 0.1719], ["Sn", "4a", 0, 0.4712, 0.803], ["Sb", "4a", 0, 0.0714, 0.5908], ["Sb", "4a", 0, 0.3151, 0.6052]], "relaxed_in": "r²SCAN+rVV10", "starting_structure": "a calculated one from the Open Quantum Materials Database"}, "ground_state": {"method": "r²SCAN+rVV10", "program": "dft", "energy_above_hull_meV_per_atom": 140, "band_gap_eV": 0.0, "band_gap_with_spin_orbit_eV": 0.0, "magnetic_order": "none"}, "notes_on_the_results": {"notes": ["When HSE06 is made self-consistent with spin–orbit coupling, there is still no gap."]}, "run_times": {"this_property": ["HSE06 single point with band energies (10 atoms, 48 k-points, bands at 9 k-points): 3.6 min on 16 vCPUs (AMD EPYC).", "r²SCAN+SOC single point with band energies (10 atoms, 135 k-points, with a search for the band edges over many further k-points): 53 s on 16 vCPUs (AMD EPYC).", "HSE06+SOC single point with band energies (10 atoms, 48 k-points, bands at 5 k-points): 12 min on 32 vCPUs (AMD EPYC).", "r²SCAN single point, 2 runs (10 atoms): 10 s (36 k-points) and 46 s (360 k-points) on 4 vCPUs (AMD EPYC).", "r²SCAN single point with band energies (10 atoms, 162 k-points, bands at 152 k-points): 21 s on 16 vCPUs (AMD EPYC).", "Together these used 7.6 vCPU-hours."]}}